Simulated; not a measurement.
{"formula": "Ba2TiO4", "space_group": "P2_1/c", "property": "point defect", "of": {"defect": "Nb on Ti's site"}, "method": {"name": "HSE06 supercell at one k-point, with the atoms relaxed from where r²SCAN left them after a search in PBEsol, and corrected for its size, with r²SCAN's changes of energy in a larger supercell of 112 atoms", "program": "VASP 6.6.1, with our DFT code for the band gap and the permittivities, and pydefect 0.10.1 for the correction", "known_error": "Twenty donors' levels were 0.13 eV from measured ones on average, but the eight deeper than 0.1 eV were 0.3 off and the worst 1.2; those tests had no larger supercell and no relaxation in the hybrid."}, "notes": ["Charges from +1 to −3 were calculated, in a supercell of 56 atoms whose images lie 9.8 Å apart. There, at one mean-value k-point, away from Γ, VASP relaxed 30 defect structures with PBEsol, and then, with r²SCAN, the best at each charge that the defect held. A relaxation stops, often at its first step in the second functional, once it is predicted to gain under 4 meV more in the first or 8 meV in the second, and that gain is counted. One that runs out of steps may have up to 50 meV left. The size correction (after Kumagai and Oba) uses a static permittivity of 13.0 to 16.5 by axis.", "Each charge's spin was chosen at a k-point that splits degenerate levels, and in PBEsol unless another came close there, so a higher one may be the true one. Only the nearest neighbours are listed, so longer bonds may be left out.", "The remaining notes are on the crystal's structure and ground state.", "In a wide-gap oxide of Ti, V, Nb, Ta, Mo or W, the gap in r²SCAN is typically 0 to 15% below the measured edge of absorption, by our tests."], "caution": "Some of these results are doubtful; see the notes after them.", "structure": {"cell": {"a": 6.148, "b": 7.682, "c": 11.873, "beta": 117.45}, "sites": [["Ba", "4e", 0.0251, -0.0011, 0.3007], ["Ba", "4e", 0.3069, 0.1594, 0.0743], ["Ti", "4e", 0.3434, 0.72, 0.0828], ["O", "4e", 0.1424, 0.6755, 0.6375], ["O", "4e", 0.2591, 0.6813, 0.4281], ["O", "4e", 0.2791, 0.0091, 0.5655], ["O", "4e", 0.3336, 0.2397, 0.8116]], "relaxed_in": "r²SCAN", "starting_structure": "a measured one from the Crystallography Open Database"}, "values": {"host_band_gap_eV": 5.76, "stable_charges": [1, 0, -1, -2], "transition_levels": [{"charges": "+1/0", "above_valence_band_eV": 4.61, "below_conduction_band_eV": 1.16}, {"charges": "0/-1", "above_valence_band_eV": 4.76, "below_conduction_band_eV": 1.0}, {"charges": "-1/-2", "above_valence_band_eV": 5.55, "below_conduction_band_eV": 0.21}], "capture_of_a_carrier": {"charge_before": 0, "captures": "hole", "zero_phonon_line_eV": 4.61, "relaxation_energy_eV": 1.54, "mean_phonon_energy_meV": 54, "huang_rhys_factor": 28.6, "classical_barrier_to_nonradiative_capture_eV": 1.52, "emission_peak_if_radiative_eV": 3.06, "emission_width_at_300_K_eV": 0.77}}, "ground_state": {"method": "r²SCAN", "program": "our DFT code", "energy_above_hull_meV_per_atom": 0, "magnetic_order": "none"}, "notes_on_the_results": {"notes": ["VASP then relaxed the perfect cell and five of the defect's structures in HSE06, on the same lattice. The perfect cell's atoms moved by up to 0.03 Å, which gained 0.06 eV, and the defect's structures were given the same moves beforehand. The valence-band top is the perfect cell's highest level, moved by r²SCAN's step from its k-point to the true top. The gap of 5.76 eV is HSE06's by our DFT code on r²SCAN's structure, plus the 0.03 eV by which relaxing widened it at the cell's k-point.", "With r²SCAN, VASP also relaxed the states that are stable or nearly so in a larger supercell, of 112 atoms whose images lie 13.1 Å apart, and corrected them likewise. That changed their energies by −0.03 eV at +1, −0.01 eV at 0, −0.04 eV at −1, −0.07 eV at −2 and −0.14 eV at −3. HSE06 wasn't run in that cell, and its energies at those charges are given the same changes.", "As the Fermi level rises through the gap, the defect's charge goes from +1 to 0, then −1, then −2. (+1/0) lies 4.61 eV above the valence-band top and 1.16 eV below the conduction-band bottom. (0/−1) lies 4.76 eV above the valence-band top and 1.00 eV below the conduction-band bottom. (−1/−2) lies 5.55 eV above the valence-band top and 0.21 eV below the conduction-band bottom.", "Counting from the valence-band top, the study from r²SCAN's energies, in HSE06's gap of 5.73 eV on r²SCAN's structure, has (+1/0) at 4.60 eV; (0/−1) at 4.72 eV; (−1/−2) at 5.46 eV.", "At a charge of +1, it has 4 O at 1.83 to 1.86 Å, where Ti had 4 O at 1.78 to 1.82 Å. At a charge of 0, with one unpaired electron and 81% of the atoms' spin on one Nb, it has 4 O at 1.88 to 1.95 Å, where Ti had 4 O at 1.78 to 1.82 Å. At a charge of −1, it has 4 O at 1.92 to 2.02 Å, where Ti had 4 O at 1.78 to 1.82 Å, and one O atom has moved 1.2 Å off its site. At a charge of −2, with one unpaired electron and 65% of the atoms' spin on one Nb, it has 4 O at 1.91 to 2.10 Å, where Ti had 4 O at 1.78 to 1.82 Å, and lies 0.3 Å off the site, and one O atom has moved 1.2 Å off its site.", "The defect's own relaxation in HSE06 gained 0.02 eV at +1, 0.02 eV at 0, 0.03 eV at −1, 0.03 eV at −2 and 0.05 eV at −3.", "At a charge of 0 the defect can capture a hole from the valence-band top, which frees 4.61 eV. The atoms then move, by 5.0 amu^½ Å in mass-weighted distance, and give 1.54 eV to phonons, so the emission peaks at 3.06 eV. Of that relaxation, 0.39 eV is the correction for the cell's size, mostly for the ions' polarisation beyond it. The motion and its forces are only those within the cell. By the forces that set off that motion, the phonons' mean energy is 54 meV, and so the Huang–Rhys factor is 29. That makes the band 0.68 eV wide at half its height in the cold, and 0.77 eV at 300 K. The two states' parabolas cross 1.5 eV up, which is the classical barrier to capture without light. Any error in HSE06's gap passes into these energies. Stiff modes rule the phonons' mean energy, so the Huang–Rhys factor is a lower bound. This isn't the light of a transition within Nb's own d or f shells, which wasn't calculated. In our one test, HSE06 put the emission of C in GaN 0.6 eV too low.", "Where Nb has a partly filled d or f shell, its levels are less sure, since its starting structures and spins come from semilocal functionals, and a hybrid too can misplace such a shell. That near the conduction-band bottom, and at so high a charge, (−1/−2) may not lie in the gap at all, given the error of the correction for the cell's size.", "The charge 0 is stable by only 0.07 eV, which is within this method's error, so it may not be stable at all. In the study in r²SCAN, the last electron at a charge of −2 is bound hardly more deeply, if at all, than one that traps itself in the perfect crystal, which gains 0.67 eV with its self-interaction avoided. So it may belong or pass to the host, and that charge may not be stable. In such a compound of Ti, HSE06's gap may be too wide as well as too narrow, and the levels' depths err with it."]}, "run_times": {"this_property": ["Our DFT code, r²SCAN single point (28 atoms, 24 k-points): 14 s on 4 vCPUs (AMD EPYC).", "Our DFT code, HSE06 single point with band energies (28 atoms, 12 k-points, bands at 7 k-points): 4.8 min on 16 vCPUs (AMD EPYC).", "Our DFT code, r²SCAN single point with band energies (28 atoms, 40 k-points, bands at 4 k-points): 10 s on 16 vCPUs (AMD EPYC).", "Our DFT code, r²SCAN DFPT Γ-point phonons, permittivity and Born charges with their ground state (28 atoms, 24 k-points, further k-points of its own for the field's response): 1.8 min on 16 vCPUs (AMD EPYC).", "pydefect, finite-size charge corrections, 41 runs: 2 to 3 s each on 4 vCPUs, summing to 89 s.", "Its runs, timed or not, include those on the perfect crystal, and the semilocal search for the defect's structures."]}}